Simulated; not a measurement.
{"formula": "Ba2MnAlTe5", "space_group": "Cmc2_1", "property": "electric field gradients and quadrupole couplings", "method": {"name": "r²SCAN+rVV10", "program": "dft", "known_error": "In our tests on 74 crystals, none a known magnet or with a U, 83 quadrupole couplings lay typically 10% from the measured ones, but small ones can be far off, and in four salts with nearly degenerate d orbitals Fe's Mössbauer splittings were mostly 1.6 to 3 times too large."}, "notes": ["The gradients are for atoms at rest. Vzz is the tensor's principal value of largest size. A coupling is the size of eQVzz/h, for the isotope's tabulated quadrupole moment Q (Stone, IAEA, INDC(NDS)-0833, 2021). A site's number counts its element's sites in the structure's order.", "Spin–orbit coupling is left out, which can move the gradients at and beside Te. In our tests it moved some heavy elements' by next to nothing, and Bi's in Bi₂Se₃ by over half.", "The gradients are those of the magnetic state, whose order, uneven filling of the orbitals or slight distortion can give a site a gradient or an asymmetry that the structure's symmetry forbids. Where it makes a site's atoms differ, the largest is given. An NQR line leaves out the hyperfine field of that order, which would split it.", "The remaining notes are on the crystal's structure and ground state.", "r²SCAN+rVV10 can give a metal moments that are too large, or that the real one lacks, and can choose the wrong order."], "caution": "Some of these results are doubtful; see the notes after them.", "structure": {"cell": {"a": 4.339, "b": 21.03, "c": 13.47}, "sites": [["Ba", "4a", 0, 0.1185, 0], ["Ba", "4a", 0, 0.1177, 0.3791], ["Mn", "4a", 0, 0.2242, 0.6539], ["Al", "4a", 0, 0.4334, 0.2294], ["Te", "4a", 0, 0.0416, 0.6233], ["Te", "4a", 0, 0.2846, 0.0212], ["Te", "4a", 0, 0.3099, 0.2813], ["Te", "4a", 0, 0.3518, 0.6885], ["Te", "4a", 0, 0.4903, 0.3981]], "relaxed_in": "r²SCAN+rVV10", "starting_structure": "a calculated one from the Alexandria database"}, "values": {"sites": {"Ba1": {"Vzz_1e21_V_per_m2": -7.87, "asymmetry": 0.55, "isotope": "137Ba", "quadrupole_coupling_size_MHz": 44.9, "highest_NQR_line_MHz": 23.6}, "Ba2": {"Vzz_1e21_V_per_m2": 4.53, "asymmetry": 0.35, "isotope": "137Ba", "quadrupole_coupling_size_MHz": 25.9, "highest_NQR_line_MHz": 13.2}, "Mn": {"Vzz_1e21_V_per_m2": 1.97, "asymmetry": 0.78, "isotope": "55Mn", "quadrupole_coupling_size_MHz": 15.7, "highest_NQR_line_MHz": 4.32}, "Al": {"Vzz_1e21_V_per_m2": 1.08, "asymmetry": 0.69, "Vzz_axis": "towards a neighbouring Te", "isotope": "27Al", "quadrupole_coupling_size_MHz": 3.83, "highest_NQR_line_MHz": 1.06}, "Te1": {"Vzz_1e21_V_per_m2": 27.2, "asymmetry": 0.98}, "Te2": {"Vzz_1e21_V_per_m2": -29.9, "asymmetry": 0.26}, "Te3": {"Vzz_1e21_V_per_m2": 9.08, "asymmetry": 0.03}, "Te4": {"Vzz_1e21_V_per_m2": 10.3, "asymmetry": 0.97}, "Te5": {"Vzz_1e21_V_per_m2": 24.4, "asymmetry": 0.31}}}, "ground_state": {"method": "r²SCAN+rVV10", "program": "dft", "energy_above_hull_meV_per_atom": 74, "magnetic_order": "ferromagnetic", "kind_of_order_is_decided_in_this_method": false}, "notes_on_the_results": {"notes": ["By Löwdin's projections, Al's p orbital along the axis of Vzz holds 0.59 electrons, and the two across it 0.63 each on average. These counts move charge from anions to cations, so they compare only between sites with like neighbours, and to about 0.03 electron. In our tests an imbalance of under 0.2 electron followed the gradient poorly.", "At Ba1, Ba2, Mn, Te1, Te2, Te3, Te4 and Te5, a coarser mesh of k-points may change the gradient by up to a quarter, or by 0.04 × 10²¹ V/m² where it is small.", "Where the asymmetry is near 1, Vzz's sign and axis say little.", "The remaining notes are on the crystal's structure and ground state.", "The crystal's relaxation moved far from the starting structure.", "The magnetic order is undecided, since the lowest states are too close to rank with confidence."]}, "run_times": {"this_property": ["r²SCAN+rVV10 single point with electric field gradients, 2 runs (18 atoms, spin-polarised): 2.2 min (144 k-points) and 4.3 min (360 k-points) on 16 vCPUs (AMD EPYC).", "r²SCAN+rVV10 single point (18 atoms, 160 k-points, spin-polarised): 3.0 min on 16 vCPUs (AMD EPYC).", "Together these used 2.6 vCPU-hours."]}}